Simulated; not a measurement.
{"formula": "BaS3", "space_group": "P2_12_12", "property": "Seebeck coefficient against doping and temperature", "of": {"carriers": "holes"}, "method": {"name": "Boltzmann equation at a constant relaxation time, on r²SCAN's bands with spin–orbit coupling and without rVV10", "program": "The DFT code and BoltzTraP2 26.3.1", "known_error": "In our only tests with gaps over 1 eV in r²SCAN, on three oxides and TiCoSb, whose gaps reach 2.2 eV, it fell short of all 14 measured coefficients, typically by a third. Our checks add no k-points between the lines that a note describes, so a value can occasionally be off by several times what they show, above all where many bands cross near an edge, as in a supercell."}, "notes": ["Each mass is that of one parabolic band with as many holes and the same conductivity or Seebeck coefficient.", "The values without an axis are for grains of all orientations side by side.", "While one sign of carrier conducts, the coefficient depends on how the relaxation time changes with energy, and not on its length. The second set of values has scattering in proportion to the density of states, which in doped crystals missed measurements by more, nearly always falling short, and sometimes had the wrong sign.", "The highest power factor is sought among the dopings of 10¹⁷ to 10²¹ per cm³ that give the coefficient the carriers' own sign, and leave the Fermi level within 0.5 eV of the gap.", "Doping only moves the Fermi level in the static crystal's bands, which is crude at 10²¹ per cm³. Phonon drag and polarons are left out, and whether the crystal can be so doped or so heated isn't calculated.", "The remaining notes are on the crystal's structure and ground state.", "A real form can lie above another if it is made at high pressure or temperature. DFT can also misrank two forms, as r²SCAN puts rutile above anatase, and hcp Co above bcc.", "The gap in r²SCAN+rVV10 is typically 20 to 30% too narrow, by our tests."], "caution": "Some of these results are doubtful; see the notes after them.", "structure": {"cell": {"a": 8.424, "b": 9.987, "c": 5.043}, "sites": [["Ba", "2a", 0, 0, 0.0142], ["Ba", "2b", 0, 0.5, 0.9727], ["S", "4c", 0.1861, 0.2092, 0.5925], ["S", "4c", 0.2447, 0.0076, 0.5308], ["S", "4c", 0.2499, 0.2491, 0.9857]], "relaxed_in": "r²SCAN+rVV10", "starting_structure": "a calculated one from the Materials Project"}, "values": {"net_doping_per_cm3": [1e+18, 1e+19, 1e+20, 1e+21], "seebeck_coefficient_microvolt_per_K": {"300 K": [665, 467, 271, 102], "600 K": [741, 543, 345, 153], "900 K": [682, 574, 376, 178]}, "seebeck_coefficient_with_scattering_by_density_of_states_microvolt_per_K": {"300 K": [615, 417, 222, 46], "600 K": [696, 498, 300, 116], "900 K": [null, 535, 350, 160]}, "seebeck_coefficient_by_axis_microvolt_per_K": {"a": {"300 K": [676, 478, 286, 133], "600 K": [771, 573, 376, 185], "900 K": [772, 602, 404, 205]}, "b": {"300 K": [684, 485, 289, 114], "600 K": [752, 553, 355, 159], "900 K": [657, 576, 379, 178]}, "c": {"300 K": [640, 442, 245, 64], "600 K": [708, 510, 312, 120], "900 K": [666, 548, 350, 154]}}, "conductivity_over_relaxation_time_1e18_per_ohm_m_s": {"300 K": [0.014, 0.14, 1.4, 11], "600 K": [0.01, 0.1, 0.99, 8.5], "900 K": [0.0081, 0.076, 0.76, 6.7]}, "conductivity_over_relaxation_time_by_axis_1e18_per_ohm_m_s": {"a": {"300 K": [0.006, 0.06, 0.59, 5.5], "600 K": [0.0052, 0.052, 0.52, 5.0], "900 K": [0.0047, 0.046, 0.46, 4.4]}, "b": {"300 K": [0.019, 0.19, 1.9, 17], "600 K": [0.015, 0.15, 1.5, 14], "900 K": [0.013, 0.12, 1.2, 11]}, "c": {"300 K": [0.017, 0.17, 1.6, 10], "600 K": [0.0096, 0.096, 0.93, 6.9], "900 K": [0.0067, 0.063, 0.62, 5.1]}}, "undoped_seebeck_coefficient_microvolt_per_K": {"600 K": -766, "900 K": -564}, "undoped_seebeck_coefficient_with_scattering_by_density_of_states_microvolt_per_K": {"600 K": -1063, "900 K": -712}, "undoped_seebeck_coefficient_by_axis_microvolt_per_K": {"a": {"600 K": -320, "900 K": -181}, "b": {"600 K": -852, "900 K": -620}, "c": {"600 K": -693, "900 K": -533}}, "undoped_conductivity_over_relaxation_time_1e18_per_ohm_m_s": {"600 K": 5.1e-05, "900 K": 0.0053}, "undoped_conductivity_over_relaxation_time_by_axis_1e18_per_ohm_m_s": {"a": {"600 K": 1.3e-05, "900 K": 0.0013}, "b": {"600 K": 0.0001, "900 K": 0.011}, "c": {"600 K": 4.1e-05, "900 K": 0.004}}, "undoped_carriers_of_each_sign_per_cm3": {"600 K": 780000000000000.0, "900 K": 9.2e+16}, "fermi_level_below_the_valence_band_top_eV": {"300 K": [-0.14, -0.08, -0.01, 0.08], "600 K": [-0.34, -0.22, -0.1, 0.04], "900 K": [-0.55, -0.38, -0.2, 0.0]}, "conductivity_mass_in_electron_masses": {"300 K": [2.0, 2.0, 2.1, 2.5], "600 K": [2.8, 2.8, 2.9, 3.3], "900 K": [3.7, 3.7, 3.7, 4.2]}, "seebeck_mass_in_electron_masses": {"300 K": [3.8, 3.8, 3.7, 3.7], "600 K": [3.4, 3.4, 3.4, 3.2], "900 K": [2.9, 2.9, 2.9, 2.6]}, "highest_power_factor_over_relaxation_time_1e10_W_per_m_K2_s": {"300 K": 13, "600 K": 21, "900 K": 22}, "doping_at_that_power_factor_per_cm3": {"300 K": 4e+20, "600 K": 7e+20, "900 K": 8e+20}, "seebeck_coefficient_at_that_power_factor_microvolt_per_K": {"300 K": 159, "600 K": 184, "900 K": 195}, "gap_of_these_bands_eV": 1.27}, "ground_state": {"method": "r²SCAN+rVV10", "program": "dft", "energy_above_hull_meV_per_atom": 59, "magnetic_order": "none"}, "notes_on_the_results": {"notes": ["The undoped crystal's own electrons and holes change the coefficient by 10 μV/K or more up to 10¹⁸ per cm³ at 900 K, and the second set's often at heavier doping and lower temperature too. Those values hang on the gap, and on giving electrons and holes the same relaxation time. r²SCAN usually makes a gap too narrow. HSE06 gives these bands a gap of 1.98 eV.", "The bands have a gap of 1.27 eV, against a gap of 1.27 eV without spin–orbit coupling.", "Within 0.3 eV of their top, the valence bands have maxima at the zone-boundary point k = (0.5, 0, 0.5) (one valley, shared by 2 bands) and at the zone-boundary point k = (0, 0.5, 0.5) (one valley, in one spin–orbit branch, 0.14 eV lower). Here k is in the reciprocal axes of the conventional cell. Valleys with a barrier of under 15 meV between them count as one. Where the coupling parts the spins, a valley that is named for a point may lie beside it. Where two bands cross, the interpolation can make the crossing look like a valley.", "The sums count the calculated bands' states within 1.2 eV of the band edges, with BoltzTraP2's limit on the Fermi function's argument (fd._FD_XMAX) set to 60. For the second set, our script finds the mean squared velocity at each energy in bins of 0.005 meV, on up to eight randomly shifted k-meshes.", "BoltzTraP2 interpolated the bands from 429 k-points that symmetry leaves distinct, and misses further points near the edges by about 1 meV. The crystal's lattice planes lie up to 10.0 Å apart, so each k-point near a band edge was put on a line of 12 across the zone, at right angles to those planes. As a check, the sums were repeated with lines of half as many, and with a Fourier series that is smoother from one line to the next, each time with other random shifts. That changes the given tables of Seebeck coefficients and conductivities by 2% or less, with a coefficient's size taken as at least 86 μV/K and at most 500. Any that it changes by over 5%, or doesn't give, is null, as is an axis's coefficient wherever its conductivity is. So is any mass or power factor that rests on one, or itself changes by over 10%, or whose best doping isn't settled.", "The undoped values hang on the gap, and the coefficient above all on the assumption that electrons and holes have the same relaxation time. At 600 and 900 K they hold only for a perfect crystal, since a real one's defects can outnumber so few carriers. At 300 K so few carriers cross the gap that they aren't given.", "The remaining notes are on the crystal's structure and ground state.", "The crystal lies 59 meV per atom above another structure of this formula, one from the Materials Project in space group P-42_1m."]}, "run_times": {"this_property": ["r²SCAN single point, 2 runs (16 atoms): 26 s (24 k-points) and 27 s (96 k-points) on 4 vCPUs (Intel Xeon).", "r²SCAN single point with band energies (16 atoms, 24 k-points, bands at 54 k-points): 11 s on 16 vCPUs (AMD EPYC).", "r²SCAN single point with band energies, 2 runs (16 atoms, 24 k-points): 19 s (bands at 22 k-points) and 20 s (bands at 21 k-points) on 4 vCPUs (AMD EPYC).", "r²SCAN+SOC single point with band energies, 3 runs (16 atoms, 24 k-points): from 33 s (bands at 26 k-points) to 92 s (bands at 99 k-points) on 16 vCPUs (AMD EPYC), summing to 3.4 min.", "r²SCAN+SOC single point with band energies, 2 runs (16 atoms, 24 k-points): 5.7 min (bands at 132 k-points) and 8.8 min (bands at 131 k-points) on 16 vCPUs (Intel Xeon).", "BoltzTraP2, band interpolation and Boltzmann transport, 3 runs (16 atoms, 24 bands): from 15 s (429 irreducible k-points) to 17 s (350 irreducible k-points) on 4 vCPUs (AMD EPYC), summing to 48 s.", "BoltzTraP2, band interpolation and search for valleys (16 atoms, 24 bands, 172 irreducible k-points): 2 s on 4 vCPUs (Intel Xeon).", "Together these used 5.0 vCPU-hours."]}}